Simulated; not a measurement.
{"formula": "CsRbHg2F8", "space_group": "I-4", "property": "refractive index and optical absorption", "method": {"name": "r²SCAN by independent particles, moved to HSE06's gap, without excitons, local fields, phonons or spin–orbit coupling", "program": "dft", "known_error": "We have no test on magnets, and in our tests on 54 other crystals with direct gaps over 1.2 eV, it missed the refractive index measured below the gap by 3% on average."}, "notes": ["The onsets share the error of HSE06's gap. We have no test on such magnets, and in our tests on 44 magnetic insulators of 3d metals HSE06 missed the measured gap by 0.7 eV on average.", "The remaining notes are on the crystal's structure and ground state.", "r²SCAN can choose the wrong magnetic order, or give one to a crystal that really has none."], "caution": "Some of these results are doubtful; see the notes after them.", "values": {"refractive_index_at_long_wavelengths": 1.76, "electronic_permittivity": 3.09, "refractive_index_at_589_nm": 2.04, "refractive_index_at_589_nm_by_polarisation": {"across c": 2.26, "along c": 1.52}, "birefringence_at_long_wavelengths": 0.374, "birefringence_at_589_nm": 0.745, "abbe_number": null, "onset_of_direct_absorption_at_1_per_μm_eV": 2.27, "onset_above_band_gap_eV": 0.16, "onset_of_direct_absorption_at_10_per_μm_eV": 2.3, "direct_absorption_at_589_nm_per_μm": 0, "efficiency_of_an_ideal_solar_cell_0.5_μm_thick_by_direct_absorption_percent": 7.4}, "structure": {"cell": {"a": 6.507, "c": 10.178}, "sites": [["Cs", "2a", 0, 0, 0], ["Rb", "2c", 0, 0.5, 0.25], ["Hg", "2b", 0, 0, 0.5], ["Hg", "2d", 0, 0.5, 0.75], ["F", "8g", 0.0616, 0.3088, 0.5002], ["F", "8g", 0.1127, 0.7952, 0.747]], "relaxed_in": "r²SCAN", "starting_structure": "a calculated one from the Alexandria database"}, "ground_state": {"method": "r²SCAN", "program": "dft", "energy_above_hull_meV_per_atom": 8, "magnetic_order": "antiferromagnetic"}, "notes_on_the_results": {"notes": ["Every transition is moved up by 1.29 eV, which makes the least direct gap 2.15 eV, as in HSE06. The band gap in HSE06 is 2.11 eV, and without phonons nothing is absorbed between the two.", "The transition across r²SCAN's least direct gap is forbidden or nearly so: its Kane energy 2|p|²/m is under 0.01 eV. The first transition at that point whose mean Kane energy is 1 eV or more lies 3.02 eV higher.", "Some polarisation reaches 1 per μm at 2.26 eV, but from 2.51 to 3.50 eV none does, and only at 3.57 eV do they all. By axis, it is first reached at 2.26 eV across c and 3.51 eV along c. In between, the strongest absorption falls back to 0.00 per μm, at 2.77 eV.", "Up to 9 eV, the mean ε₂, smoothed by 0.1 eV, has peaks of 2.8 at 2.4 eV, 2.7 at 4.1 eV and 7.8 at 5.1 eV.", "The mean index doesn't rise from 656 nm to 486, where it is 1.90 and 1.40, so it has no Abbe number.", "Sunlight (AM1.5G) offers 12.3 mA/cm² above the band gap of 2.11 eV, of which a film 500 nm thick on a mirror, with no reflection at its front, absorbs 4.5. With only the radiative loss of a perfect absorber with that gap, a film's efficiency would be 7.4%. That is as uncertain as the absorption near the edge.", "The shift exceeds the gap that it corrects, so the strength of the absorption near the edge is uncertain. Where that absorption is strong, the index is uncertain too, even at long wavelengths. In a magnet one shift for all transitions is crude, and those within an ion's own shell, which colour many such crystals, are missing. If p, d or f levels of Hg form a band edge, spin–orbit coupling mixes them, which can brighten a weak or forbidden transition, though not one that parity forbids, and can shrink the spread between polarisations.", "The order of its spins splits polarisations that the given structure makes alike, so the spread of the onsets is unsure, and the birefringence may owe something to that order.", "A weaker band lies below the main absorption, and the onset at 1 per μm may be either's.", "The remaining notes are on the crystal's structure and ground state.", "At its size, the gap in r²SCAN is typically 20 to 40% too narrow, by our tests, and can be under half the real one."]}, "run_times": {"this_property": ["HSE06 single point with band energies (24 atoms, 18 k-points, bands at 6 k-points, spin-polarised): 99 s on 16 vCPUs (Intel Xeon).", "r²SCAN single point with independent-particle optics (24 atoms, 108 k-points, 200 bands, k·p interpolation between the k-points, spin-polarised): 4.1 min on 16 vCPUs (Intel Xeon).", "r²SCAN single point with independent-particle optics (24 atoms, 108 k-points, 1 k-point for the optics, 33 empty bands, spin-polarised): 49 s on 16 vCPUs (AMD EPYC).", "Together these used 1.8 vCPU-hours."]}}